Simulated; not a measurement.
{"formula": "Y3Al2Si4", "space_group": "C2/m", "property": "orbital make-up of the electronic states", "method": {"name": "r²SCAN, with Löwdin's projections of the states", "program": "our DFT code", "known_error": "In our tests on 61 crystals, our DFT code and VASP agreed within 0.05 eV on a centre and 1 point on a share nine times in ten, but another choice of orbitals often changes a share by 10 to 60% of itself, and typically moves a centre by 0.1 eV, or by 0.3 for an early metal's d and 0.7 for a metal's p."}, "notes": ["Our DFT code projects the states on free atoms' orbitals, made orthogonal by Löwdin's method, and our own script averages over energy, so counts and shares are approximate.", "A shell's centre is the mean energy of the middle 80% of its filled states, over all its element's atoms, and its marks are the means around their 10% and 90% points. Its count includes its share of the bonds, so a formally empty shell has one too.", "Energies are from the Fermi level, and states are counted down to −17 eV. A shell may have gaps between its marks, so its centre is a mean and needn't be a level. Weight in a distant band can pull a mark far out, and the centre too.", "Densities of states are of both spins, and are converged to about 5%, except beside narrow peaks and in dips. Those at the Fermi level are averaged over about 0.1 eV, so beside a steep edge they take in its tail.", "The rest of the states lies in shells that aren't named, such as most elements' outer s, or in no orbital, as between the atoms. Most metals' empty p shells aren't projected on, so their neighbours' counts and shares take in part of that weight.", "The d shell of Y is wide enough to take in part of the neighbours' states, so its weight in the filled states and at the Fermi level can be too high."], "structure": {"cell": {"a": 10.712, "b": 4.159, "c": 8.17, "beta": 102.56}, "sites": [["Y", "2a", 0, 0, 0], ["Y", "4i", 0.3358, 0, 0.3291], ["Al", "4i", 0.387, 0, 0.7229], ["Si", "4i", 0.0597, 0, 0.3925], ["Si", "4i", 0.279, 0, 0.9506]], "relaxed_in": "r²SCAN", "starting_structure": "a calculated one from the Alexandria database"}, "values": {"filled_shells": {"Y 4d": {"electrons_per_atom": 2.3, "centre_eV": -2.77, "lower_mark_eV": -7.9, "upper_mark_eV": -0.6}, "Al 3p": {"electrons_per_atom": 2.2, "centre_eV": -4.06, "lower_mark_eV": -9.4, "upper_mark_eV": -1.1}, "Si 3p": {"electrons_per_atom": 3.0, "centre_eV": -4.12, "lower_mark_eV": -7.7, "upper_mark_eV": -1.8}}, "states_at_the_fermi_level_per_eV_per_atom": 0.38, "mean_states_per_eV_per_atom_in_ranges_from_the_fermi_level": {"−1.5 to 0 eV": 0.32, "−0.3 to 0 eV": 0.31, "0 to 0.3 eV": 0.49, "0 to 1.5 eV": 0.51}, "shares_at_the_fermi_level_percent": {"Y 4d": 37, "Si 3p": 23, "Al 3p": 13, "the rest": 28}, "states_at_the_fermi_level_per_eV_per_atom_of_its_element": {"Y 4d": 0.42, "Al 3p": 0.22, "Si 3p": 0.2}}, "ground_state": {"method": "r²SCAN", "program": "our DFT code", "energy_above_hull_meV_per_atom": 57, "magnetic_order": "none"}, "notes_on_the_results": {"notes": ["Within 1.5 eV of the Fermi level the density of states, per eV and atom and averaged over about 0.1 eV, is highest (0.57) at +0.35 eV. Within 1.5 eV of the Fermi level it is lowest (0.19) at −0.40 eV."]}, "run_times": {"this_property": ["Our DFT code, r²SCAN single point with density of states (9 atoms, 405 k-points, 2,601-point k-mesh for the density of states): 33 s on 16 vCPUs (AMD EPYC)."]}}